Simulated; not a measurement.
{"formula": "C24H22Cl2CoN6O2", "space_group": "P-1", "property": "electric field gradients and quadrupole couplings", "method": {"name": "r²SCAN+rVV10", "program": "dft", "known_error": "In our tests on 74 crystals, none a known magnet or with a U, 83 quadrupole couplings lay typically 10% from the measured ones, but small ones can be far off, and in four salts with nearly degenerate d orbitals Fe's Mössbauer splittings were mostly 1.6 to 3 times too large."}, "notes": ["The gradients are for atoms at rest. Vzz is the tensor's principal value of largest size. A coupling is the size of eQVzz/h, for the isotope's tabulated quadrupole moment Q (Stone, IAEA, INDC(NDS)-0833, 2021). A site's number counts its element's sites in the structure's order.", "The gradients are those of the magnetic state, whose order, uneven filling of the orbitals or slight distortion can give a site a gradient or an asymmetry that the structure's symmetry forbids. Where it makes a site's atoms differ, the largest is given. An NQR line leaves out the hyperfine field of that order, which would split it.", "Our tests had no ²H, and no ¹⁴N in a molecule. Where water or a CH₃, NH₃ or NH₄ group turns, a measured coupling is an average, and can be far smaller.", "The remaining notes are on the crystal's structure and ground state.", "Without a U, the gap in r²SCAN+rVV10 of a compound with moments on an open d shell can be several times too narrow.", "r²SCAN+rVV10 can choose the wrong magnetic order, or give one to a crystal that really has none."], "caution": "Some of these results are doubtful; see the notes after them.", "values": {"sites": {"Co": {"Vzz_1e21_V_per_m2": -11.2, "asymmetry": 0.83, "isotope": "59Co", "quadrupole_coupling_size_MHz": 114, "highest_NQR_line_MHz": 22.6}, "C1": {"Vzz_1e21_V_per_m2": 3.12, "asymmetry": 0.79}, "C2": {"Vzz_1e21_V_per_m2": 3.26, "asymmetry": 0.73}, "C3": {"Vzz_1e21_V_per_m2": 2.76, "asymmetry": 0.01}, "C4": {"Vzz_1e21_V_per_m2": 3.61, "asymmetry": 0.73}, "C5": {"Vzz_1e21_V_per_m2": 2.86, "asymmetry": 0.04}, "C6": {"Vzz_1e21_V_per_m2": 2.35, "asymmetry": 0.48}, "C7": {"Vzz_1e21_V_per_m2": 3.97, "asymmetry": 0.06}, "C8": {"Vzz_1e21_V_per_m2": 3.2, "asymmetry": 0.87}, "C9": {"Vzz_1e21_V_per_m2": 3.27, "asymmetry": 0.36}, "C10": {"Vzz_1e21_V_per_m2": 3.88, "asymmetry": 0.25}, "C11": {"Vzz_1e21_V_per_m2": 2.97, "asymmetry": 0.08}, "C12": {"Vzz_1e21_V_per_m2": 2.88, "asymmetry": 0.6}, "O": {"Vzz_1e21_V_per_m2": -14.9, "asymmetry": 0.24, "isotope": "17O", "quadrupole_coupling_size_MHz": 9.21, "highest_NQR_line_MHz": 2.73}, "N1": {"Vzz_1e21_V_per_m2": -7.18, "asymmetry": 0.25, "isotope": "14N", "quadrupole_coupling_size_MHz": 3.55, "highest_NQR_line_MHz": 2.89}, "N2": {"Vzz_1e21_V_per_m2": -6.82, "asymmetry": 0.19, "isotope": "14N", "quadrupole_coupling_size_MHz": 3.37, "highest_NQR_line_MHz": 2.69}, "N3": {"Vzz_1e21_V_per_m2": -7.87, "asymmetry": 0.27, "isotope": "14N", "quadrupole_coupling_size_MHz": 3.89, "highest_NQR_line_MHz": 3.18}, "H1": {"Vzz_1e21_V_per_m2": 2.78, "asymmetry": 0.06, "isotope": "2H", "quadrupole_coupling_size_MHz": 0.192, "highest_NQR_line_MHz": 0.147}, "H2": {"Vzz_1e21_V_per_m2": 2.82, "asymmetry": 0.07, "isotope": "2H", "quadrupole_coupling_size_MHz": 0.195, "highest_NQR_line_MHz": 0.149}, "H3": {"Vzz_1e21_V_per_m2": 2.89, "asymmetry": 0.07, "isotope": "2H", "quadrupole_coupling_size_MHz": 0.2, "highest_NQR_line_MHz": 0.154}, "H4": {"Vzz_1e21_V_per_m2": 2.85, "asymmetry": 0.06, "isotope": "2H", "quadrupole_coupling_size_MHz": 0.197, "highest_NQR_line_MHz": 0.151}, "H5": {"Vzz_1e21_V_per_m2": 2.84, "asymmetry": 0.05, "isotope": "2H", "quadrupole_coupling_size_MHz": 0.196, "highest_NQR_line_MHz": 0.149}, "H6": {"Vzz_1e21_V_per_m2": 2.79, "asymmetry": 0.07, "isotope": "2H", "quadrupole_coupling_size_MHz": 0.193, "highest_NQR_line_MHz": 0.148}, "H7": {"Vzz_1e21_V_per_m2": 2.75, "asymmetry": 0.06, "isotope": "2H", "quadrupole_coupling_size_MHz": 0.19, "highest_NQR_line_MHz": 0.146}, "H8": {"Vzz_1e21_V_per_m2": 3.31, "asymmetry": 0.2, "isotope": "2H", "quadrupole_coupling_size_MHz": 0.229, "highest_NQR_line_MHz": 0.183}, "H9": {"Vzz_1e21_V_per_m2": 2.7, "asymmetry": 0.08, "isotope": "2H", "quadrupole_coupling_size_MHz": 0.187, "highest_NQR_line_MHz": 0.144}, "H10": {"Vzz_1e21_V_per_m2": 2.85, "asymmetry": 0.07, "isotope": "2H", "quadrupole_coupling_size_MHz": 0.197, "highest_NQR_line_MHz": 0.151}, "H11": {"Vzz_1e21_V_per_m2": 2.59, "asymmetry": 0.07, "isotope": "2H", "quadrupole_coupling_size_MHz": 0.179, "highest_NQR_line_MHz": 0.137}, "Cl": {"Vzz_1e21_V_per_m2": 7.54, "asymmetry": 0.35, "Vzz_axis": "towards a neighbouring Co", "isotope": "35Cl", "quadrupole_coupling_size_MHz": 14.9, "highest_NQR_line_MHz": 7.61}}}, "structure": {"cell": {"a": 7.754, "b": 8.623, "c": 8.824, "alpha": 85.66, "beta": 80.07, "gamma": 82.42}, "sites": [["Co", "1a", 0, 0, 0], ["C", "2i", 0.0994, 0.1198, 0.6542], ["C", "2i", 0.1308, 0.6747, 0.8582], ["C", "2i", 0.1983, 0.1873, 0.5261], ["C", "2i", 0.2036, 0.6919, 0.0963], ["C", "2i", 0.2007, 0.5181, 0.8539], ["C", "2i", 0.2732, 0.535, 0.1043], ["C", "2i", 0.2724, 0.446, 0.9789], ["C", "2i", 0.3369, 0.0746, 0.7805], ["C", "2i", 0.3474, 0.4807, 0.2478], ["C", "2i", 0.3751, 0.1992, 0.5265], ["C", "2i", 0.4449, 0.1385, 0.657], ["C", "2i", 0.4939, 0.2707, 0.3944], ["O", "2i", 0.3518, 0.5747, 0.345], ["N", "2i", 0.1318, 0.7616, 0.9779], ["N", "2i", 0.1643, 0.0667, 0.7825], ["N", "2i", 0.4127, 0.3283, 0.2624], ["H", "2i", 0.0373, 0.8946, 0.3455], ["H", "2i", 0.0708, 0.7347, 0.7643], ["H", "2i", 0.1375, 0.2273, 0.4263], ["H", "2i", 0.1999, 0.4538, 0.7531], ["H", "2i", 0.2091, 0.7638, 0.1897], ["H", "2i", 0.326, 0.3234, 0.9768], ["H", "2i", 0.3887, 0.0284, 0.8834], ["H", "2i", 0.3803, 0.2491, 0.1957], ["H", "2i", 0.3941, 0.8168, 0.6425], ["H", "2i", 0.4175, 0.859, 0.3361], ["H", "2i", 0.4539, 0.6323, 0.5633], ["Cl", "2i", 0.2183, 0.0618, 0.1462]], "relaxed_in": "r²SCAN+rVV10", "starting_structure": "a measured one from the Crystallography Open Database"}, "ground_state": {"method": "r²SCAN+rVV10", "program": "dft", "energy_above_hull_meV_per_atom": 202, "magnetic_order": "ferromagnetic", "kind_of_order_is_decided_in_this_method": false}, "notes_on_the_results": {"notes": ["By Löwdin's projections, Cl's p orbital along the axis of Vzz holds 1.82 electrons, and the two across it 1.93 each on average. These counts move charge from anions to cations, so they compare only between sites with like neighbours, and to about 0.03 electron. In our tests an imbalance of under 0.2 electron followed the gradient poorly.", "Where the asymmetry is near 1, Vzz's sign and axis say little.", "The remaining notes are on the crystal's structure and ground state.", "Its volume ends 6% smaller than in the measured structure from which it began. The calculation leaves out thermal and zero-point expansion.", "The magnetic order is undecided, since the lowest states are too close to rank with confidence. The spins lie 7.8 Å or more apart and hardly couple, so they would be paramagnetic at all but the lowest temperatures."]}, "run_times": {"this_property": ["r²SCAN+rVV10 single point with electric field gradients (57 atoms, 90 k-points, spin-polarised): 5.8 min on 32 vCPUs (AMD EPYC).", "r²SCAN+rVV10 single point (57 atoms, 90 k-points, spin-polarised): 5.6 min on 32 vCPUs (AMD EPYC).", "Together these used 6.1 vCPU-hours."]}}